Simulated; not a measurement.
{"formula": "CuPdOSe", "space_group": "P4/nmm", "property": "surface energy and work function", "of": {"face": "(2 1 1)", "termination": "half a plane of Cu, with PdO at 0.51 Å beneath it as cut"}, "method": {"name": "r²SCAN on a slab", "program": "dft", "known_error": "In our r²SCAN tests, work functions were 0.2 eV too low on average and up to 0.7 (37 faces of 16 crystals), and five elements' mean surface energies within 21% of measurement; compounds' are untested."}, "notes": ["The surface stress is rough: in our test on one face of a metal, it went from 0.8 to 1.9 N/m with the mesh and the thickness.", "The cut leaves half of one plane on each side, and a face that ends in a whole plane can have very different values.", "The cut breaks 9.0 Cu–Pd (2.64 Å), 9.0 Pd–Se (2.64 Å) and 6.0 Pd–Pd (3.06 Å) bonds per nm², for the two new faces together.", "The slab is bare and stoichiometric. A learned potential (PET-OMat) chose its cut and starting positions, from which r²SCAN relaxed it, with its middle held. A reconstruction may have been missed, and no other thickness was tried."], "caution": "Some of these results are doubtful; see the notes after them.", "structure": {"origin_choice": 2, "cell": {"a": 4.325, "c": 6.58}, "sites": [["Cu", "2c", 0.25, 0.25, 0.2305], ["Pd", "2a", 0.75, 0.25, 0], ["O", "2c", 0.25, 0.25, 0.5105], ["Se", "2c", 0.25, 0.25, 0.7688]], "relaxed_in": "r²SCAN", "starting_structure": "a calculated one from the Open Quantum Materials Database", "slab": {"atoms": 48, "thickness_A": 11.1, "surface_cell": {"a": 7.87, "b": 8.98, "gamma": 110.3}}}, "values": {"surface_energy_J_per_m2": null, "work_function_eV": 5.08, "tensile_surface_stress_averaged_over_directions_N_per_m": 1.0, "outer_atoms_move_out_from_slab_middle_A": {"Cu": -1.65}}, "ground_state": {"method": "r²SCAN", "program": "dft", "energy_above_hull_meV_per_atom": 476, "magnetic_order": "none"}, "notes_on_the_results": {"notes": ["Relaxed in a learned potential, the crystal would itself distort in this face's cell. That may have lowered the surface energy by up to 0.14 J/m², so it isn't given as a value. The slab's free planes may have distorted too, so its other values are less sure.", "Relaxing forms new Cu–O bonds of 1.88 Å.", "It moves Cu atoms by up to 2.3 Å, so the values are of a face that has rearranged, and may no longer end as it was cut.", "The atoms of so soft a crystal can stay where the learned potential left them, with forces under the limit, so the outer atoms' moves are unsure.", "Another cut of this face, which the learned potential puts about as low or lower, wasn't calculated to the end or failed a check."]}, "run_times": {"this_property": ["The learned potential PET-OMat, first guess at the structure, which DFT may not use (8 atoms): 11 s on 4 vCPUs (AMD EPYC).", "The learned potential PET-OMat, screening and relaxations of candidate slabs, 3 runs (at most 112 atoms): from 2.1 min (1 face) to 7.3 min (12 faces) on 16 vCPUs, summing to 14 min.", "r²SCAN relaxation in a fixed cell, 5 runs (cell with vacuum): from 61 s (64 atoms, 18 k-points, 6 steps) to 3.7 min (48 atoms, 25 k-points, 13 steps) on 16 vCPUs, summing to 9.9 min.", "r²SCAN single point, 6 runs: from 40 s (16 atoms, 990 k-points) to 3.2 min (48 atoms, 49 k-points, cell with vacuum) on 16 vCPUs, summing to 8.1 min.", "r²SCAN single point, 3 runs (8 atoms): from 25 s (1,755 k-points) to 74 s (1,715 k-points) on 4 vCPUs (AMD EPYC), summing to 2.4 min.", "Together these used 8.7 vCPU-hours.", "These runs were for 5 cuts of its faces together."]}}